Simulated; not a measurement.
{"formula": "MgCr2S4", "space_group": "Fd-3m", "property": "surface energy and band edges", "of": {"face": "(1 1 1)", "terminations": ["Cr, with Mg at 0.73 Å beneath it as cut", "Mg, with 3 S at 0.81 Å beneath it as cut"]}, "method": {"name": "r²SCAN on a slab", "program": "dft"}, "notes": ["The cut breaks 6.7 Cr–S (2.42 Å) and 4.5 Mg–S (2.43 Å) bonds per nm², for the two new faces together.", "The slab's two sides differ, so its energy and stress are their means, and any pair of numbers is in the order of the terminations.", "The slab is bare and stoichiometric. A learned potential (PET-OMat) chose its cut.", "The remaining notes are on the crystal's structure and ground state.", "r²SCAN can choose the wrong magnetic order, or give one to a crystal that really has none."], "caution": "Some of these results are doubtful; see the notes after them.", "structure": {"origin_choice": 2, "cell": {"a": 10.179}, "sites": [["Mg", "8a", 0.125, 0.125, 0.125], ["Cr", "16d", 0.5, 0.5, 0.5], ["S", "32e", 0.2626, 0.2626, 0.2626]], "relaxed_in": "r²SCAN", "starting_structure": "a calculated one from the Materials Project", "slab": {"atoms": 42, "thickness_A": 17.6, "surface_cell": {"a": 7.2, "b": 7.2, "gamma": 120.0}}}, "values": {"mean_surface_energy_J_per_m2": null, "ionisation_energy_eV": null, "electron_affinity_eV": null}, "ground_state": {"method": "r²SCAN", "program": "dft", "energy_above_hull_meV_per_atom": 0, "magnetic_order": "ferromagnetic"}, "notes_on_the_results": {"notes": ["As cut, the slab has an electric field inside, from a polar cut or from charge that passes between its sides, and it wasn't relaxed. Another termination of this face needn't have one. Such a field tilts a slab's levels, and makes its energy depend on its thickness. So its figures are unreliable, and none is given as a value.", "The remaining notes are on the crystal's structure and ground state.", "Without a U, the gap in r²SCAN of a compound with moments on an open d shell can be several times too narrow."], "on_the_method": {"known_error": "None applies, since it gives no value."}}, "run_times": {"this_property": ["The learned potential PET-OMat, first guess at the structure, which DFT may not use (14 atoms): 11 s on 4 vCPUs (AMD EPYC).", "The learned potential PET-OMat, screening and relaxations of candidate slabs, 4 runs: from 2.0 min (at most 96 atoms, 1 face) to 6.3 min (at most 96 atoms, 7 faces) on 16 vCPUs (AMD EPYC), summing to 16 min.", "r²SCAN single point, 21 runs (spin-polarised): from 16 s (28 atoms, 56 k-points) to 14 min (84 atoms, 32 k-points, cell with vacuum) on 16 vCPUs, summing to 67 min.", "r²SCAN single point, 7 runs (spin-polarised): from 7 s (14 atoms, 45 k-points) to 4.1 min (14 atoms, 832 k-points) on 4 vCPUs, summing to 9.0 min.", "r²SCAN single point (56 atoms, 40 k-points, spin-polarised, cell with vacuum): 7 s on one H100 GPU.", "r²SCAN single point (140 atoms, 24 k-points, spin-polarised, cell with vacuum): 17 min on 32 vCPUs (Intel Xeon).", "r²SCAN relaxation in a fixed cell, 7 runs (spin-polarised, cell with vacuum): from 61 s (42 atoms, 6 k-points, 6 steps) to 6.5 min (84 atoms, 18 k-points, 8 steps) on 16 vCPUs (Intel Xeon), summing to 23 min.", "r²SCAN relaxation in a fixed cell (56 atoms, 6 k-points, spin-polarised, cell with vacuum, 6 steps): 6 s on one H100 GPU.", "r²SCAN single point with band energies (84 atoms, 8 k-points, bands at 17 k-points, spin-polarised, cell with vacuum): 9.3 min on 16 vCPUs (Intel Xeon).", "r²SCAN single point with band energies (14 atoms, 3×3×3 k-mesh, bands at 1 k-point, spin-polarised): 4 s on 4 vCPUs (AMD EPYC).", "HSE06 single point with band energies (14 atoms, 3×3×3 k-mesh, bands at 2 k-points, spin-polarised): 29 s on 16 vCPUs (Intel Xeon).", "HSE06 single point, 3 runs (6 k-points, spin-polarised, cell with vacuum): from 8.5 min (42 atoms) to 15 min (56 atoms) on 16 vCPUs (Intel Xeon), summing to 37 min.", "Together these used 51 vCPU-hours and 13 s of an H100.", "These runs were for 6 cuts of its faces together."]}}